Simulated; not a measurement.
{"formula": "Sr2IrAgN", "space_group": "P4/mmm", "property": "Mössbauer parameters", "of": {"nucleus": "193Ir"}, "method": {"name": "r²SCAN", "program": "dft", "known_error": "These runs use's own PAW data, which differ from the ground state's."}, "notes": ["Spin–orbit coupling is left out, which can move the gradients at and beside Ir. In our tests it moved some heavy elements' by next to nothing, and Bi's in Bi₂Se₃ by over half."], "structure": {"cell": {"a": 5.441, "c": 3.77}, "sites": [["Sr", "2e", 0, 0.5, 0.5], ["Ir", "1a", 0, 0, 0], ["Ag", "1c", 0.5, 0.5, 0], ["N", "1b", 0, 0, 0.5]], "relaxed_in": "r²SCAN", "starting_structure": "a calculated one from the Open Quantum Materials Database"}, "values": {"sites": {"Ir": {"isomer_shift_mm_per_s": 1.53, "quadrupole_splitting_mm_per_s": -8.27, "Vzz_1e21_V_per_m2": -53.6, "asymmetry": 0, "Vzz_axis": "along c (towards a neighbouring N)"}}}, "ground_state": {"method": "r²SCAN", "program": "dft", "energy_above_hull_meV_per_atom": 0, "magnetic_order": "none"}, "notes_on_the_results": {"notes": ["The parameters are for atoms at rest. Velocities are for the γ ray of 73 keV. The splitting has the sign of eQVzz, for the ground level's tabulated quadrupole moment Q of +751 mb (Stone, IAEA, INDC(NDS)-0833, 2021).", "By Löwdin's projections in the DFT code, Ir's d orbitals hold 7.76 electrons, and dxy + dx²−y² − (dxz + dyz)/2 − dz² is +0.91, with z along the axis of Vzz. These counts move charge from anions to cations, so they compare only between sites with like neighbours, and to about 0.03 electron. A positive imbalance makes Vzz more positive, but uneven p orbitals, which aren't counted, often outweigh it.", "The isomer shift is against Ir metal, from the density at the nucleus by a straight line that is fitted to the measured shifts of 7 sites. So few sites make the known error itself unsure, and five of them are complex ions, which we calculated in salts of our own choice."]}, "run_times": {"this_property": ["r²SCAN single point with electric field gradients (5 atoms, 3,564 k-points): 86 s on 4 vCPUs (Intel Xeon).", "r²SCAN single point with electric field gradients on a coarser k-mesh as a check (5 atoms, 1,584 k-points): 32 s on 4 vCPUs (Intel Xeon).", "r²SCAN single point (5 atoms, 784 k-points): 14 s on 4 vCPUs (AMD EPYC).", "Together these used 8.8 vCPU-minutes."]}}